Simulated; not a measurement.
{"material": "amorphous Al₅₉Ti₃₂Hf₉ oxide", "family": "amorphous high-κ oxides", "design": {"base": "Al", "second": "Ti", "second_percent": 32, "third": "Hf", "third_percent": 9, "fourth": null, "fourth_percent": 0, "nitrogen": 0}, "nominal_atomic_percent": {"Al": 21.81, "Hf": 3.33, "O": 63.03, "Ti": 11.83}, "method": "One cell of this glass, which learned potentials quenched from the melt and DFT then relaxed. One cell's values scatter about the glass's. Springs kept the hot anions from pairing. So fast a quench leaves more disorder than a real glass has, and the composition may really crystallise or unmix. VASP then calculated the cells in r²SCAN+rVV10 at one k-point, without spin. A cell counts as relaxed if no force is over 0.15 eV/Å. A learned potential proposes how the ions follow a strain or a field, and directions in which it slides are pinned. That can leave one cell's modulus a fifth too high. The moduli are Voigt's averages, an upper bound. Neighbours are counted within 1.32 times the cation's usual distance to its three nearest anions, and their means are over the cations. The mean bond length averages each kind of bond's median. The formation energy is from the elements' crystals and molecules, whose runs had their own cutoff and k-meshes, with no correction. The electrons' responses are plain r²SCAN's. The spectrum is of independent electrons on a finer mesh, with the empty bands raised by HSE06's shift. Tauc's line is fitted where α is 30,000 to 200,000 per cm, and no gap is given where it ends well below the cells' lowest transitions. The index is at 633 nm, from ε∞ in a finite field, with that spectrum's dispersion.", "check_against_measurements": {"summary": "Against measurements on dense films and bulk glasses of oxides and oxynitrides, this method's mean error, and its root-mean-square error in a change, were: density 1% low and 5% (45 cases); Young's modulus 18% low and 21% (29 cases); index 1% high and 3% (34 cases); dielectric constant κ 3% low and 37% (76 cases); Tauc gap 13% low and 23% (31 cases, and 1 with no value). Over amorphous materials of all sorts, they were 1% high and 2% for 50 bond lengths, and 1% high and 13% for 53 coordination numbers. No formation energy or thermal conductivity was compared.", "properties": {"density": {"bar": "met", "least_change_taken_as_resolved": "12%"}, "Young's modulus": {"bar": "missed, with an error in a change of 21% (23% among films), against a bar of 11% and 64% for predicting no change", "least_change_taken_as_resolved": "26%"}, "refractive index": {"bar": "missed, with an error in a change of 4.1% among films, against a bar of 3.5% and 19% for predicting no change", "least_change_taken_as_resolved": "7%"}, "dielectric constant κ": {"bar": "missed, with an error in a change of 37% (45% among films), against a bar of 15% and 90% for predicting no change", "least_change_taken_as_resolved": "57%"}, "Tauc gap": {"bar": "missed, with an error in a change of 23%, against a bar of 9% and 39% for predicting no change", "least_change_taken_as_resolved": "26%"}, "mean bond length": {"bar": "missed, with an error in a change of 2.7% among films, against a bar of 2% and 22% for predicting no change", "least_change_taken_as_resolved": "4%"}, "mean coordination number": {"bar": "missed, with an error in a change of 13% (15% among films), against a bar of 10% and 69% for predicting no change", "least_change_taken_as_resolved": "17%"}}}, "atoms_in_the_cell": {"Al": 22, "Hf": 4, "O": 65, "Ti": 12}, "density_g_per_cm3": 4.165, "youngs_modulus_gpa": 144.382, "mean_coordination": 5.079, "mean_bond_length_angstrom": 1.894, "formation_energy_ev_per_atom": -3.285, "bulk_modulus_gpa": 124.3, "shear_modulus_gpa": 55.259, "failures": [], "structure_from_the_learned_potential": {"cubic_cell_side_angstrom": 10.527, "positions_angstrom": {"Al": [[4.804, 2.177, 9.541], [7.509, 5.055, 4.995], [4.473, 6.863, 8.656], [0.907, 9.152, 7.778], [4.497, 0.946, 3.513], [0.175, 10.031, 5.129], [0.745, 3.076, 0.752], [0.925, 5.895, 7.524], [2.326, 2.854, 8.586], [8.361, 8.819, 6.794], [1.984, 6.219, 2.158], [0.805, 2.441, 6.408], [9.441, 3.271, 4.449], [7.269, 0.789, 9.48], [6.302, 0.172, 6.578], [8.667, 5.902, 7.818], [6.26, 2.449, 5.234], [2.976, 5.02, 0.092], [8.193, 8.984, 4.095], [10.483, 0.923, 9.344], [7.518, 2.328, 2.154], [6.713, 8.343, 9.033]], "Hf": [[10.348, 6.712, 4.682], [6.076, 10.273, 1.375], [1.499, 7.88, 10.297], [8.069, 2.996, 7.783]], "O": [[1.197, 5.616, 3.531], [0.153, 1.46, 0.48], [5.394, 3.705, 6.047], [7.685, 4.822, 6.783], [10.059, 9.459, 6.722], [3.312, 4.853, 4.958], [3.207, 10.487, 4.454], [6.474, 2.338, 8.957], [0.446, 9.774, 9.333], [7.484, 1.158, 0.738], [4.712, 0.287, 7.297], [8.032, 6.254, 0.972], [7.196, 1.711, 6.534], [1.138, 0.792, 5.749], [0.799, 3.26, 4.746], [3.883, 7.636, 3.99], [1.187, 7.501, 8.32], [1.829, 4.366, 7.488], [6.369, 6.231, 4.398], [8.023, 7.554, 8.024], [1.417, 2.913, 2.319], [9.834, 4.038, 0.853], [9.172, 2.22, 2.896], [10.172, 5.415, 8.802], [8.734, 7.809, 5.321], [9.166, 5.068, 4.303], [2.828, 2.403, 6.502], [3.202, 4.914, 1.985], [1.26, 5.876, 0.585], [2.517, 9.755, 7.355], [9.304, 9.877, 1.386], [2.031, 3.576, 10.194], [1.666, 6.734, 5.951], [9.404, 10.327, 3.997], [2.952, 9.22, 10.157], [8.855, 1.442, 8.895], [7.937, 4.801, 9.41], [4.079, 3.546, 8.518], [9.274, 7.734, 2.977], [5.22, 1.056, 5.138], [7.267, 9.955, 8.124], [9.537, 2.822, 6.278], [1.095, 8.677, 4.383], [3.155, 6.533, 9.731], [3.905, 2.697, 3.362], [4.995, 8.518, 8.435], [5.575, 6.548, 1.699], [9.997, 7.545, 0.197], [4.558, 2.191, 0.789], [9.972, 6.101, 6.569], [6.867, 8.839, 2.846], [2.15, 7.925, 1.858], [6.222, 1.278, 2.847], [4.781, 4.608, 0.138], [4.295, 10.094, 2.306], [5.472, 0.212, 9.948], [6.645, 3.817, 1.671], [3.241, 1.336, 9.142], [4.171, 6.114, 7.071], [1.313, 0.022, 2.544], [7.206, 9.579, 5.591], [0.8, 2.006, 8.211], [7.146, 8.858, 0.18], [6.033, 6.593, 9.451], [7.439, 3.358, 4.342]], "Ti": [[9.572, 5.534, 0.017], [3.876, 10.086, 8.935], [5.632, 7.337, 3.21], [8.673, 8.092, 1.306], [2.406, 9.29, 3.156], [3.34, 6.565, 5.43], [4.774, 3.568, 1.808], [3.187, 0.577, 6.174], [3.866, 4.108, 6.773], [6.535, 5.382, 0.216], [10.147, 0.626, 2.2], [2.171, 3.76, 3.628]]}}, "structure_relaxed_by_dft": {"cubic_cell_side_angstrom": 10.522, "positions_angstrom": {"Al": [[4.804, 2.168, 9.532], [7.499, 5.052, 4.99], [4.471, 6.858, 8.656], [0.905, 9.138, 7.784], [4.493, 0.949, 3.51], [0.18, 10.02, 5.13], [0.757, 3.057, 0.775], [0.921, 5.896, 7.516], [2.323, 2.863, 8.586], [8.352, 8.829, 6.797], [1.966, 6.21, 2.159], [0.793, 2.433, 6.398], [9.43, 3.271, 4.45], [7.272, 0.78, 9.474], [6.298, 0.181, 6.561], [8.656, 5.894, 7.818], [6.247, 2.466, 5.237], [2.974, 5.017, 0.095], [8.183, 8.976, 4.094], [10.484, 0.92, 9.341], [7.519, 2.323, 2.154], [6.712, 8.331, 9.027]], "Hf": [[10.337, 6.705, 4.685], [6.068, 10.275, 1.367], [1.514, 7.892, 10.3], [8.065, 3.003, 7.8]], "O": [[1.185, 5.604, 3.532], [0.156, 1.452, 0.482], [5.383, 3.729, 6.035], [7.682, 4.818, 6.768], [10.06, 9.464, 6.731], [3.308, 4.862, 4.957], [3.208, 10.475, 4.458], [6.47, 2.33, 8.955], [0.453, 9.763, 9.344], [7.485, 1.151, 0.738], [4.707, 0.279, 7.282], [8.053, 6.241, 0.923], [7.175, 1.728, 6.539], [1.14, 0.8, 5.729], [0.79, 3.286, 4.759], [3.874, 7.646, 3.977], [1.186, 7.489, 8.326], [1.838, 4.373, 7.5], [6.366, 6.249, 4.411], [8.024, 7.551, 8.021], [1.422, 2.889, 2.341], [9.844, 4.029, 0.86], [9.17, 2.214, 2.903], [10.166, 5.414, 8.802], [8.744, 7.82, 5.328], [9.153, 5.067, 4.295], [2.833, 2.414, 6.487], [3.185, 4.91, 1.987], [1.244, 5.874, 0.581], [2.511, 9.747, 7.365], [9.288, 9.864, 1.387], [2.032, 3.57, 10.203], [1.663, 6.728, 5.948], [9.412, 10.312, 3.986], [2.966, 9.23, 10.176], [8.858, 1.431, 8.888], [7.92, 4.769, 9.374], [4.08, 3.553, 8.52], [9.257, 7.725, 2.978], [5.216, 1.066, 5.134], [7.261, 9.948, 8.113], [9.523, 2.81, 6.274], [1.107, 8.674, 4.389], [3.158, 6.534, 9.737], [3.913, 2.706, 3.36], [4.992, 8.513, 8.432], [5.603, 6.519, 1.708], [10.006, 7.549, 0.209], [4.544, 2.184, 0.784], [9.96, 6.091, 6.566], [6.863, 8.834, 2.838], [2.154, 7.912, 1.859], [6.208, 1.28, 2.833], [4.78, 4.611, 0.148], [4.284, 10.099, 2.306], [5.463, 0.227, 9.939], [6.648, 3.804, 1.645], [3.244, 1.337, 9.113], [4.161, 6.128, 7.065], [1.307, 0.007, 2.532], [7.199, 9.579, 5.578], [0.808, 2.001, 8.201], [7.13, 8.854, 0.175], [6.033, 6.583, 9.442], [7.425, 3.359, 4.328]], "Ti": [[9.625, 5.542, 0.032], [3.867, 10.075, 8.923], [5.631, 7.338, 3.208], [8.663, 8.091, 1.303], [2.419, 9.279, 3.151], [3.334, 6.578, 5.421], [4.776, 3.563, 1.8], [3.181, 0.585, 6.173], [3.861, 4.122, 6.779], [6.56, 5.356, 0.195], [10.135, 0.62, 2.207], [2.17, 3.769, 3.64]]}}, "run_times": ["melt and quench on the learned potential PET-MAD-S 1.6 (with VASP's single points, to correct its pressure), 6 runs (100 to 103 atoms): 4,283 to 4,564 s each on 4 vCPUs (Intel Xeon).", "r²SCAN+rVV10 relaxation in VASP, 6 runs (100 to 103 atoms): 285 to 967 s each on 16 vCPUs (AMD EPYC, Intel Xeon).", "r²SCAN response to a field in VASP, 4 runs (100 to 103 atoms): 946 to 1,555 s each on 16 vCPUs (AMD EPYC, Intel Xeon).", "r²SCAN+rVV10 force constants in VASP, 4 runs (100 to 103 atoms): 434 to 680 s each on 16 vCPUs (Intel Xeon).", "r²SCAN+rVV10 elastic constants in VASP, 6 runs (100 to 103 atoms): 912 to 1,249 s each on 16 vCPUs (AMD EPYC, Intel Xeon).", "HSE06 levels in VASP, 4 runs (100 to 103 atoms): 165 to 231 s each on 16 vCPUs (AMD EPYC, Intel Xeon).", "r²SCAN optical spectrum in VASP, 4 runs (100 to 103 atoms): 403 to 657 s each on 16 vCPUs (AMD EPYC, Intel Xeon)."]}